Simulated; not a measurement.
{"formula": "MgSnAsP", "space_group": "Cc", "property": "Pockels effect", "method": {"name": "r²SCAN perturbation theory for χ⁽²⁾, the Raman tensors and the Born charges, and r²SCAN+rVV10 finite displacements for the vibrations at Γ, in a clamped cell at 0 K and at low optical frequency", "program": "The DFT code, with our own scripts for combining those by Veithen, Gonze and Ghosez's formula", "known_error": "In our tests on three crystals whose gaps in r²SCAN are under 1.5 eV, CdSe's r was 0.9 times the measured one, GaAs's 1.4 times, and CuCl's had the wrong sign."}, "notes": ["r is in Voigt's notation, with x along a, y along b and z normal to both. Symmetry gives the entries that aren't listed, and all change sign in the inverted crystal.", "Each largest value is over all polarisations of the light and directions of the field. The field's sense, which isn't given, is the one that makes r positive, and its parts' signs follow that.", "A field E changes the refractive index n by −n³rE/2.", "The electrons' and the ions' parts are given for the six largest entries only.", "The values leave out spin–orbit coupling.", "The remaining notes are on the crystal's structure and ground state.", "The gap in r²SCAN+rVV10 is typically 20 to 30% too narrow, by our tests."], "values": {"largest_r_pm_per_V": 3.83, "largest_n3r_pm_per_V": 100, "largest_n3r_over_the_permittivity_along_the_field_pm_per_V": 8.92, "of_the_largest_r": {"light_polarised": "at θ = 56° from z and φ = 93° from x", "field": "at θ = 51° from z and φ = 95° from x", "electrons_part_pm_per_V": 4.54, "ions_part_pm_per_V": -0.71, "clamped_permittivity_along_the_field": 11.3, "vibrations_that_give_most": [{"frequency_cm-1": 322, "part_pm_per_V": -0.29, "kinetic_energy": "88% on P"}, {"frequency_cm-1": 330, "part_pm_per_V": -0.26, "kinetic_energy": "81% on P and 12% on Sn"}, {"frequency_cm-1": 106, "part_pm_per_V": 0.25, "kinetic_energy": "44% on As, 32% on Sn and 15% on Mg"}]}, "r_pm_per_V": {"r23": -3.41, "r13": 3.31, "r42": -3.2, "r51": 3.1, "r53": 0.47, "r21": 0.43, "r11": -0.43, "r31": 0.41, "r62": 0.37, "r33": -0.09}, "electrons_parts_pm_per_V": {"r23": -4.1, "r13": 4.04, "r42": -3.81, "r51": 3.74, "r53": 0.25, "r21": 0.29}, "ions_parts_pm_per_V": {"r23": 0.69, "r13": -0.73, "r42": 0.61, "r51": -0.64, "r53": 0.22, "r21": 0.14}, "refractive_indices_for_light_polarised": {"at θ = 87° from z and φ = 0° from x": 2.931, "along b": 2.935, "at θ = 3° from z and φ = 180° from x": 3.044}}, "structure": {"cell": {"a": 8.455, "b": 8.457, "c": 7.181, "beta": 125.78}, "sites": [["Mg", "4a", 0, 0.1332, 0], ["Sn", "4a", 0.0102, 0.3784, 0.5001], ["As", "4a", 0.131, 0.1234, 0.7495], ["P", "4a", 0.1301, 0.3782, 0.2507]], "relaxed_in": "r²SCAN+rVV10", "starting_structure": "a calculated one from the Open Quantum Materials Database"}, "ground_state": {"method": "r²SCAN+rVV10", "program": "dft", "energy_above_hull_meV_per_atom": 2, "magnetic_order": "none"}, "notes_on_the_results": {"notes": ["The electrons' response keeps r²SCAN's own gap, which is about 1.4 eV on its k-mesh, though a mesh can miss the band edges. The cell is clamped, as above its acoustic resonances, so the part that a piezoelectric strain adds is left out.", "The product n³r is largest for about the same light and field as r.", "The ratio of n³r to the clamped permittivity along the field is largest for about the same light and field as r."]}, "run_times": {"this_property": ["r²SCAN DFPT Raman tensors and χ⁽²⁾ with their ground state (8 atoms, 4×4×4 k-mesh, 648-point k-mesh for the density and further k-points of its own for the field's response): 13 min on 16 vCPUs (AMD EPYC).", "r²SCAN+rVV10 finite-difference Γ-point phonons with their ground state (8 atoms, 120 k-points): 2.0 min on 16 vCPUs (AMD EPYC).", "r²SCAN DFPT permittivity and Born charges with their ground state (8 atoms, 120 k-points, 420-point k-mesh for the density and further k-points of its own for the field's response): 99 s on 16 vCPUs (AMD EPYC).", "Together these used 4.4 vCPU-hours."]}}